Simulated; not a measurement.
{"formula": "Tl2CuCo3F12", "space_group": "P1", "property": "effective masses", "method": {"name": "r²SCAN+U without spin–orbit coupling or phonons, as the bare bands' conductivity masses, averaged over each edge's carriers at 300 K", "program": "The DFT code and BoltzTraP2 26.3.1"}, "notes": ["A carrier's mass is the harmonic mean over directions.", "The distance to the next band is the least at one k-point, among the states within 0.1 eV of the edge.", "The moments are held in their order, which a real crystal may have lost at 300 K. Another order, even of nearly the same energy, can halve or double a heavy mass.", "Values are capped at 50 mₑ. A heavier mass is only rough, and the interpolation's noise can make it far too light.", "These masses can depend strongly on the U, and with the same U two codes differed by a quarter in one of our tests. Real carriers in such a crystal may hop as small polarons, which are left out.", "The remaining notes are on the crystal's structure and ground state.", "r²SCAN+U can choose the wrong magnetic order, or give one to a crystal that really has none.", "With a U, an order of the d orbitals can distort a crystal far more than it really does."], "caution": "Some of these results are doubtful; see the notes after them.", "structure": {"cell": {"a": 7.175, "b": 7.193, "c": 7.346, "alpha": 91.12, "beta": 118.41, "gamma": 119.23}, "sites": [["Tl", "1a", 0, 0, 0], ["Tl", "1a", 0.4967, 0.7329, 0.2544], ["Cu", "1a", 0.341, 0.487, 0.6644], ["Co", "1a", 0.3446, 0.9933, 0.6651], ["Co", "1a", 0.843, 0.4829, 0.6604], ["Co", "1a", 0.846, 0.4887, 0.1664], ["F", "1a", 0.0808, 0.4175, 0.3095], ["F", "1a", 0.0943, 0.824, 0.7221], ["F", "1a", 0.114, 0.4264, 0.7498], ["F", "1a", 0.1145, 0.8078, 0.3582], ["F", "1a", 0.2132, 0.1764, 0.5849], ["F", "1a", 0.4737, 0.8039, 0.742], ["F", "1a", 0.5815, 0.1791, 0.9715], ["F", "1a", 0.5941, 0.57, 0.6008], ["F", "1a", 0.5966, 0.1564, 0.6103], ["F", "1a", 0.6399, 0.5921, 0.0176], ["F", "1a", 0.7062, 0.4248, 0.3427], ["F", "1a", 0.9851, 0.5815, 0.9834]], "relaxed_in": "r²SCAN+U (U = 2.3 eV on Co)", "starting_structure": "a calculated one from the Alexandria database"}, "values": {"electron_mass_mₑ": "over 50", "electron_masses_by_direction_mₑ": {"at 10° from b": 40, "at 20° from [101]": "over 50", "at 19° from [10−1]": "over 50"}, "electron_density_of_states_mass_mₑ": 18, "effective_density_of_conduction_states_at_300_K_per_cm3": 1.9e+21, "distance_to_the_next_conduction_band_of_its_spin_eV": 0.05, "hole_mass_mₑ": 4.3, "hole_masses_by_direction_mₑ": {"along [101]": 1.4, "at 19° from the normal to the ac plane": "over 50", "at 19° from [10−1]": "over 50"}, "hole_density_of_states_mass_mₑ": 7.3, "effective_density_of_valence_states_at_300_K_per_cm3": 5e+20, "distance_to_the_next_valence_band_of_its_spin_eV": 0.11}, "ground_state": {"method": "r²SCAN+U", "program": "dft", "energy_above_hull_meV_per_atom": 51, "magnetic_order": "antiferromagnetic", "kind_of_order_is_decided_in_this_method": false}, "notes_on_the_results": {"notes": ["Electrons: 39.8 mₑ at 10° from b, 65 at 20° from [101] and 11000 at 19° from [10−1], with a harmonic mean of 74. Their density-of-states mass, with all bands and valleys, is 17.8 mₑ. At the edge's own wavevector, the next band of its spin lies 0.07 eV higher. Among the states within 0.1 eV of the edge, that vertical distance falls to about 0.05 eV.", "Holes: 1.44 mₑ along [101], 130 at 19° from the normal to the ac plane and 23000 at 19° from [10−1], with a harmonic mean of 4.26. Their density-of-states mass, with all bands and valleys, is 7.34 mₑ. At the edge's own wavevector, the next band of its spin lies 0.21 eV lower. Among the states within 0.1 eV of the edge, that vertical distance falls to about 0.11 eV.", "The gap of these bands, 0.75 eV, is well under HSE06's, 1.85, but HSE06 can overstate the gaps of such compounds, so either may be the nearer.", "The magnetic cell is twice as large as the crystal's primitive cell. That folds the bands, so the next band can be the same one, brought from another wavevector.", "The remaining notes are on the crystal's structure and ground state.", "The crystal's relaxation began in space group R-3m with 18 atoms in the primitive cell, and didn't keep that symmetry.", "The magnetic order is undecided, since the order that was lowest in rougher runs has no final run on this structure.", "The pattern of the opposed spins is in doubt, since the order that was lowest in rougher runs seems to lack a change of structure by which the ground state gained.", "The crystal has moments on Cu, which has no U, and in our tests on such compounds the gap in r²SCAN+U was typically a third of HSE06's."], "on_the_method": {"known_error": "We have no test on magnets or on bands as narrow as its electrons' and holes', whose masses depend strongly on the functional and the U, and whose real carriers often hop as small polarons."}}, "run_times": {"this_property": ["r²SCAN+U single point with band energies, 6 runs (36 atoms, 90 k-points, spin-polarised): from 3.4 min (bands at 1 k-point) to 14 min (bands at 320 k-points) on 16 vCPUs, summing to 44 min.", "BoltzTraP2, band interpolation and Boltzmann transport (36 atoms, 14 bands, 364 irreducible k-points): 6 s on 4 vCPUs (Intel Xeon).", "Together these used 12 vCPU-hours."]}}